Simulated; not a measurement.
{"formula": "SrCaMgSbAs", "space_group": "Cmc2_1", "property": "self-trapping of a carrier as a small polaron", "of": {"carrier": "hole"}, "method": {"name": "r²SCAN+rVV10 supercell at one k-point, searched from several distortions in PBEsol, with the carrier's self-interaction avoided by taking its energy from an orbital of the distorted, neutral cell and its forces from a run with a twentieth of it", "program": "VASP 6.6.1, with our DFT code for the permittivities", "known_error": "In 34 cases in oxides and halides, of which only three were free holes, it agreed with measurement on whether a carrier traps itself."}, "notes": ["A starting distortion around a single atom was calculated for Sb and As, and for no other element.", "Only a few of the crystal's bonds and sites were distorted, so a trap elsewhere isn't ruled out.", "The values leave out spin–orbit coupling.", "The remaining notes are on the crystal's structure and ground state.", "The gap in r²SCAN+rVV10 is typically 20 to 30% too narrow, by our tests.", "With spin–orbit coupling a gap in r²SCAN+rVV10 is usually too narrow, so it needn't be nearer the real one than the gap without."], "structure": {"cell": {"a": 4.494, "b": 17.094, "c": 7.605}, "sites": [["Sr", "4a", 0, 0.2106, 0], ["Ca", "4a", 0, 0.0344, 0.3557], ["Mg", "4a", 0, 0.4036, 0.1879], ["Sb", "4a", 0, 0.4348, 0.5639], ["As", "4a", 0, 0.1676, 0.5975]], "relaxed_in": "r²SCAN+rVV10", "starting_structure": "a calculated one from the Open Quantum Materials Database"}, "values": {"trapping_energy_eV": 0.0}, "ground_state": {"method": "r²SCAN+rVV10", "program": "our DFT code", "energy_above_hull_meV_per_atom": 0, "magnetic_order": "none"}, "notes_on_the_results": {"notes": ["The supercell has 50 atoms, and its images lie 11.7 Å apart. In that cell, at one mean-value k-point, away from Γ, VASP relaxed two starting distortions with PBEsol, in which none bound the hole, and then the likeliest of them with r²SCAN+rVV10. In r²SCAN+rVV10, at that k-point, the undistorted cell's highest filled orbital is 55% on Sb, 30% on As, 6% on Sr and 6% on Ca, counting only what lies within spheres about the atoms.", "No self-trapped hole was found. From the likeliest starting structure it spread too far to count as localised in both functionals, even when the forces that it exerts on the atoms were artificially increased. So the trapping energy is given as 0. A large polaron, wider than the cell, isn't ruled out."]}, "run_times": {"this_property": ["Our DFT code, r²SCAN single point, 2 runs (10 atoms): 16 s (45 k-points) and 40 s (160 k-points) on 4 vCPUs (Intel Xeon).", "Our DFT code, r²SCAN single point with band energies, 2 runs (10 atoms, 45 k-points): 20 s (bands at 8 k-points) and 54 s (bands at 62 k-points) on 4 vCPUs (Intel Xeon).", "Our DFT code, r²SCAN DFPT Γ-point phonons, permittivity and Born charges with their ground state (10 atoms, 80 k-points, further k-points of its own for the field's response): 56 s on 16 vCPUs (AMD EPYC).", "pydefect, finite-size charge corrections: 3 s on 4 vCPUs (AMD EPYC)."]}}